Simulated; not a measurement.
{"formula": "LaY3Co", "space_group": "C2/m", "property": "relaxed structure and formation energy", "method": {"name": "r²SCAN", "program": "dft", "known_error": "On alloys and other crystals with few anions or none in our tests, it missed measured formation enthalpies by 0.05 eV per atom and volumes by 1.5% on average. Its competing phases and elements may have used any of our builds. Put on one zero, their energies agreed within 0.13 meV per atom in nine of ten, but about one magnetic run in fifty ended in another state."}, "notes": ["A learned potential took the relaxation's first steps, and DFT finished it. No distortion of lower symmetry was looked for, except any that an order of spins or orbitals brings, so the crystal may be unstable against one.", "The hull is built from a list of measured and predicted phases of these elements, in the same method. Most of those were relaxed by a learned potential and then loosely by DFT, which in a few left the potential's cell as it was.", "In our tests the cohesive energies of 22 transition metals missed by 0.4 eV per atom on average, and a compound carries its elements' errors in proportion.", "The states at the Fermi level are averaged over about 0.1 eV.", "A label such as Y1 counts that element's sites, in the structure's order.", "The formation energy is relative to double hcp La, hcp Y (ferromagnetic in r²SCAN, unlike the real metal; the moments lower that metal by about 40 meV per Y atom) and ferromagnetic fcc Co (lower in r²SCAN than its usual form).", "Our list of phases has no other structure of this formula, so none was compared.", "r²SCAN puts the magnetic metals Cr, Fe and Co too low in energy beside many of their compounds, so one that has been made can seem unstable, most of all where that element is among its competing phases. In our tests, the formation energies of CoSb, Co₂P, Zr₂Co, HfCo₂, FeGe, FeSi and Cr₃Si lay about 0.1 to 0.2 eV per atom above measured ones, but those of Pt's alloys with Cr or Fe (CrPt₃, FePt, FePt₃ and Fe₃Pt) lay about as far below."], "caution": "Some of these results are doubtful; see the notes after them.", "values": {"formation_energy_eV_per_atom": -0.033, "energy_above_hull_meV_per_atom": 14, "cohesive_energy_eV_per_atom": 4.24, "band_gap_eV": 0.0, "states_at_fermi_level_per_eV_per_atom": 0.82, "unenhanced_sommerfeld_coefficient_mJ_per_K2_per_mol_of_atoms": 1.93, "density_g_per_cm3": 5.2, "volume_Å3_per_atom": 29.68, "magnetic_order": "ferromagnetic", "kind_of_order_is_decided_in_this_method": false, "net_moment_μB_per_formula_unit": 0.73, "dimensions_of_bonding": 3, "is_polar": false, "nearest_neighbours_Å": {"La–Co": 2.39, "Y–Co": 2.59}, "neighbours": {"La": "1 Co at 2.39 Å, 9 Y at 3.54 to 3.80 Å and 1 La at 3.57 Å [1 more Co at 3.53 Å]", "Y1": "2 Co at 2.59 and 3.32 Å, 5 Y (1 at 3.47, 2 at 3.63 and 2 at 3.64 Å) and 1 La at 3.54 Å", "Y2": "2 Co at 2.65 and 3.11 Å (105° apart), 6 Y at 3.47 to 3.81 Å and 4 La at 3.63 to 3.80 Å", "Co": "1 La at 2.39 Å and 6 Y (3 at 2.59 to 2.65 and 3 at 3.11 to 3.32 Å)"}, "lowest_mixture_of_other_formulas": [{"formula": "Y", "share_of_atoms": 0.45}, {"formula": "YCo", "space_group": "R-3m", "share_of_atoms": 0.3, "formation_energy_eV_per_atom": -0.116, "structure_is_from": "the Materials Project"}, {"formula": "La4Co", "space_group": "I4_1/amd", "share_of_atoms": 0.25, "formation_energy_eV_per_atom": -0.05, "structure_is_from": "Alexandria"}], "energy_above_that_mixture_meV_per_atom": 14}, "structure": {"cell": {"a": 11.608, "b": 8.499, "c": 8.315, "beta": 133.65}, "sites": [["La", "4i", 0.0329, 0, 0.3198], ["Y", "4i", 0.4534, 0, 0.7518], ["Y", "8j", 0.2487, 0.2959, 0.7928], ["Co", "4i", 0.2456, 0, 0.8911]], "relaxed_in": "r²SCAN", "before_relaxation": {"source": "a calculated one from the Alexandria database", "space_group": "C2/m", "cell": {"a": 11.711, "b": 8.406, "c": 8.283, "beta": 133.52}, "sites": [["La", "4i", 0.0409, 0, 0.3258], ["Y", "4i", 0.4547, 0, 0.7516], ["Y", "8j", 0.2489, 0.2958, 0.7935], ["Co", "4i", 0.2451, 0, 0.8921]]}}, "notes_on_the_results": {"notes": ["The relaxed crystal is itself among the listed phases, one from Alexandria.", "The magnetic order is undecided, since a rougher run with opposed spins, which are slight within the atomic spheres, ended near or below parallel spins and wasn't followed up. DFT often gives a metal weak moments that the real one lacks, so this one's may not be real."]}, "run_times": {"relaxation_and_ground_state": ["The learned potential PET-OMat, first guess at the structure, which DFT may not use (10 atoms): 11 s on 4 vCPUs (AMD EPYC).", "r²SCAN single point, 2 runs (10 atoms): 20 s (180 k-points, light settings) and 28 s (32 k-points, spin-polarised) on 4 vCPUs (AMD EPYC).", "r²SCAN single point, 12 runs (10 atoms): from 13 s (288 k-points) to 41 s (288 k-points, spin-polarised) on 16 vCPUs (AMD EPYC), summing to 5.4 min.", "r²SCAN relaxation, 2 runs (10 atoms): 20 s (144 k-points, 5 steps) and 57 s (150 k-points, spin-polarised, 7 steps) on 16 vCPUs (AMD EPYC).", "r²SCAN single point with band energies (10 atoms, 288 k-points, bands at 239 k-points, spin-polarised): 57 s on 16 vCPUs (AMD EPYC).", "Together these used 2.1 vCPU-hours."]}}